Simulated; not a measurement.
{"material": "Y₂In on AlAs(001)", "family": "metallic compounds on III–V and II–VI semiconductors", "design": {"semiconductor": "AlAs", "face": "(001)", "contact": "Y2In"}, "name": "Y₂In on AlAs(001)", "semiconductor": "AlAs", "semiconductor_face": "(001)", "contact": "Y2In", "contact_structure": "relaxed from COD 1539401", "contact_space_group": "P6_3/mmc", "spin": "none, so any magnetic order is left out", "terminating_element": null, "segregated_element": null, "method": "Periodic cells of alternating semiconductor and contact, each with two interfaces and its own orientation of the contact, which takes the strain. The learned potential PET-MAD chose each cell's endings and arrangement. Our DFT code then relaxed all but the semiconductor's middle in r²SCAN (PAW, 480 eV). A barrier joins r²SCAN's Fermi level to the bulk's HSE06 band edges through the electrostatic potential in that middle, with spin–orbit coupling in the valence edge. It and the interface energy are means of the cell's two interfaces. The interface energy is against the bulk semiconductor and the strained contact, whose strain energy is the learned potential's, at the chemical potentials given, which are in the middle of any range that is left free, and against the pure element for any added atoms. That with no reservoir has each cell at the potentials that favour it least, of those that the two crystals allow. A relaxation has settled once its forces are under 0.12 eV/Å and the next step promises under 0.03 eV, or once they are under 0.35 eV/Å and two steps have gained under 0.03 eV.", "check_against_measurements": {"summary": "This method failed its comparison with measurements on such contacts. Against 47 published barriers of cleanly laid contacts on III–V crystals, nearly all pure metals and two on an antimony-covered face, it was 0.30 eV off (root mean square), and 0.19 eV too low on average. The difference between two contacts on one crystal was 0.22 eV off, which is worse than the 0.17 eV of predicting none, though the difference between two semiconductors under one metal did beat that. These compounds, the ordered alloys and interface energies are unchecked. So these values are this method's, and aren't known to be a real contact's.", "properties": {}}, "notes": ["arsenic's chemical potential is against its layers as r²SCAN relaxed them, which lie much further apart than in grey arsenic", "every interface is clean and at 0 K; the search lets the outer 3 to 4 Å of each crystal mix, which for a reactive metal can take up most or all of the contact, as that may be only 11 Å thick", "the search is short and can miss the lowest arrangement, and the barriers have no image lowering or band bending", "the k-mesh is shifted to leave out the zone's centre, so states at a band's very edge aren't sampled; a negative barrier means that the Fermi level lies in the band, and its size is rough", "VASP supplied the band edges' small steps from the k-mesh to the true extrema, and the spin–orbit shift"], "caution": "Some of these results are doubtful; see the notes after them.", "electron_barrier_eV": 0.48, "hole_barrier_eV": 1.52, "hse06_band_gap_eV": 1.99, "interface_energy_J_per_m2": -0.9, "interface_energy_with_no_reservoir_J_per_m2": -0.25, "values_are": "means over the cells", "cells_without_a_result": 0, "barrier_standard_error_eV": 0.22, "barrier_standard_error_is": "from the difference between a cell's two interfaces", "chemical_potentials_against_the_elements_eV": {"Al": -0.63, "As": -0.63, "Y": -0.38, "In": -0.76}, "cells": [{"contact_face": "(10-11)", "contact_strains_percent": [5.3, 3.5], "area_angstrom2": 48.3, "formula": "Al23As27In6Y17", "electron_barrier_eV": 0.58, "hole_barrier_eV": 1.41, "interface_energy_J_per_m2": -1.08, "rough_electron_barriers_at_the_semiconductors_upper_and_lower_faces_from_the_field_in_its_middle_eV": [1.24, -0.08], "depth_of_the_deepest_atom_whose_bonding_differs_from_the_bulks_angstrom": 4.2, "k_mesh": [6, 4, 1], "largest_force_eV_per_angstrom": 0.046, "relaxation_settled": true, "thickest_mixed_layer_angstrom": 2.7, "contact_atoms": 23, "contact_atoms_over_3.6_angstrom_from_the_semiconductors": 9, "structure_from_the_learned_potential": {"lattice_angstrom": [[4.014, 4.014, 0.0], [-8.028, 4.014, 0.0], [-2.444, 0.862, 37.241]], "species": ["In", "Y", "In", "Y", "Y", "As", "Y", "As", "As", "Al", "Al", "Y", "As", "As", "As", "Al", "Al", "Al", "As", "As", "As", "Al", "Al", "Al", "As", "As", "As", "Al", "Al", "Al", "As", "As", "As", "Al", "Al", "Al", "As", "As", "As", "Al", "Al", "Al", "As", "As", "As", "Al", "Al", "Al", "As", "As", "As", "Al", "Y", "Al", "Al", "As", "As", "As", "Y", "Y", "Y", "In", "Y", "In", "Y", "Y", "Y", "In", "Y", "In", "Y", "Y", "Y"], "cartesian_positions_angstrom": [[-3.537, 5.145, -15.042], [-0.098, 5.762, -14.716], [-0.41, 1.929, -14.545], [-6.13, 4.076, -12.734], [-2.209, 3.854, -12.286], [-0.06, 1.966, -11.857], [1.871, 4.048, -11.874], [-0.305, 5.981, -11.824], [-4.06, 6.045, -11.739], [-2.166, 6.042, -9.955], [-4.804, 6.096, -9.317], [-0.068, 2.011, -9.158], [1.883, 4.119, -8.725], [-1.999, 3.983, -8.65], [-6.015, 4.043, -8.585], [-3.957, 4.051, -7.188], [-0.075, 4.164, -7.057], [-4.06, 7.803, -7.134], [-4.014, 5.937, -5.639], [-0.008, 1.981, -5.793], [-4.009, 2.098, -5.672], [-2.007, 2.007, -4.257], [-2.007, 6.021, -4.257], [2.007, 2.007, -4.257], [-2.007, 4.014, -2.838], [-6.021, 4.014, -2.838], [2.007, 4.014, -2.838], [0.0, 0.0, -1.419], [0.0, 4.014, -1.419], [-4.014, 4.014, -1.419], [0.0, 2.007, 0.0], [-4.014, 2.007, 0.0], [-4.014, 6.021, 0.0], [-2.007, 6.021, 1.419], [2.007, 2.007, 1.419], [-2.007, 2.007, 1.419], [-6.021, 4.014, 2.838], [2.007, 4.014, 2.838], [-2.007, 4.014, 2.838], [0.0, 4.014, 4.257], [-4.014, 4.014, 4.257], [0.0, 0.0, 4.257], [-4.008, 2.018, 5.692], [-4.024, 6.01, 5.682], [0.008, 2.006, 5.684], [-2.016, 6.037, 7.093], [-2.004, 1.954, 7.109], [2.02, 2.023, 7.123], [-1.796, 4.013, 8.51], [-6.27, 4.006, 8.549], [2.012, 4.0, 8.794], [-4.024, 3.955, 9.506], [-0.014, 1.999, 9.98], [0.033, 5.294, 10.182], [-4.186, 6.535, 10.396], [-2.082, 6.046, 12.214], [1.953, 2.083, 12.251], [-1.935, 1.974, 12.416], [-4.07, 4.007, 12.577], [-0.027, 4.048, 12.991], [-8.006, 4.0, 13.239], [-1.93, 5.967, 15.02], [-2.147, 2.152, 15.301], [1.301, 2.75, 15.639], [-3.984, 8.032, 16.844], [-4.429, 4.456, 16.556], [-0.74, 4.774, 17.59], [-2.015, 2.042, 18.537], [1.663, 2.388, 18.906], [-2.665, 6.75, 19.273], [-3.961, 4.039, 20.168], [-0.289, 4.296, 21.237], [-0.698, 0.728, 20.968]]}, "structure_relaxed_in_r2scan": {"lattice_angstrom": [[4.014, 4.014, 0.0], [-8.028, 4.014, 0.0], [-2.489, 0.845, 37.229]], "species": ["In", "Y", "In", "Y", "Y", "As", "Y", "As", "As", "Al", "Al", "Y", "As", "As", "As", "Al", "Al", "Al", "As", "As", "As", "Al", "Al", "Al", "As", "As", "As", "Al", "Al", "Al", "As", "As", "As", "Al", "Al", "Al", "As", "As", "As", "Al", "Al", "Al", "As", "As", "As", "Al", "Al", "Al", "As", "As", "As", "Al", "Y", "Al", "Al", "As", "As", "As", "Y", "Y", "Y", "In", "Y", "In", "Y", "Y", "Y", "In", "Y", "In", "Y", "Y", "Y"], "cartesian_positions_angstrom": [[-3.537, 5.176, -14.974], [-0.096, 5.752, -14.656], [-0.387, 1.967, -14.466], [-6.12, 4.034, -12.669], [-2.194, 3.842, -12.206], [-0.07, 1.916, -11.809], [1.864, 4.005, -11.887], [-0.274, 5.96, -11.727], [-4.082, 6.022, -11.647], [-2.14, 6.048, -9.909], [-4.792, 6.082, -9.254], [-0.068, 2.02, -9.14], [1.875, 4.113, -8.723], [-1.996, 3.986, -8.622], [-6.027, 4.045, -8.552], [-3.96, 4.092, -7.189], [-0.072, 4.157, -7.028], [-4.09, 7.753, -7.174], [-4.014, 5.951, -5.611], [-0.013, 1.965, -5.787], [-4.008, 2.114, -5.675], [-2.007, 2.007, -4.257], [-2.007, 6.021, -4.257], [2.007, 2.007, -4.257], [-2.007, 4.014, -2.838], [-6.021, 4.014, -2.838], [2.007, 4.014, -2.838], [0.0, 0.0, -1.419], [0.0, 4.014, -1.419], [-4.014, 4.014, -1.419], [0.0, 2.007, 0.0], [-4.014, 2.007, 0.0], [-4.014, 6.021, 0.0], [-2.007, 6.021, 1.419], [2.007, 2.007, 1.419], [-2.007, 2.007, 1.419], [-6.021, 4.014, 2.838], [2.007, 4.014, 2.838], [-2.007, 4.014, 2.838], [0.0, 4.014, 4.257], [-4.014, 4.014, 4.257], [0.0, 0.0, 4.257], [-4.009, 2.014, 5.674], [-4.013, 6.018, 5.659], [0.011, 2.009, 5.658], [-2.015, 6.048, 7.09], [-1.994, 1.966, 7.094], [2.02, 2.037, 7.098], [-1.829, 4.014, 8.479], [-6.23, 4.035, 8.498], [2.017, 4.008, 8.707], [-4.028, 3.898, 9.582], [-0.008, 1.93, 10.011], [0.009, 5.141, 10.129], [-4.217, 6.542, 10.502], [-2.101, 6.055, 12.306], [1.954, 2.064, 12.27], [-1.928, 1.997, 12.457], [-4.067, 4.002, 12.672], [-0.018, 4.061, 12.981], [-8.034, 3.988, 13.244], [-1.944, 5.933, 15.059], [-2.117, 2.148, 15.334], [1.359, 2.681, 15.664], [-3.968, 8.005, 16.854], [-4.404, 4.414, 16.616], [-0.733, 4.756, 17.606], [-2.014, 2.021, 18.564], [1.673, 2.38, 18.958], [-2.693, 6.74, 19.342], [-3.993, 4.029, 20.219], [-0.343, 4.332, 21.26], [-0.729, 0.744, 21.035]]}}, {"contact_face": "(10-10)", "contact_strains_percent": [4.0, -1.1], "area_angstrom2": 112.8, "formula": "Al55As64In13Y37", "electron_barrier_eV": 0.41, "hole_barrier_eV": 1.58, "interface_energy_J_per_m2": -0.84, "k_mesh": [4, 2, 1], "largest_force_eV_per_angstrom": 0.127, "relaxation_settled": true, "thickest_mixed_layer_angstrom": 3.4, "contact_atoms": 50, "contact_atoms_over_3.6_angstrom_from_the_semiconductors": 23, "structure_from_the_learned_potential": {"lattice_angstrom": [[4.014, 8.028, 0.0], [-12.041, 4.014, 0.0], [-3.924, -0.062, 36.655]], "species": ["In", "In", "In", "Y", "Y", "Y", "Y", "Y", "Y", "Y", "Y", "As", "As", "As", "As", "As", "As", "As", "As", "Y", "Y", "Y", "Y", "Al", "Al", "Al", "Al", "Al", "Al", "As", "As", "As", "As", "As", "As", "As", "Al", "Al", "Al", "Al", "Al", "Al", "Al", "As", "As", "As", "As", "As", "As", "As", "Al", "Al", "Al", "Al", "Al", "Al", "Al", "As", "As", "As", "As", "As", "As", "As", "Al", "Al", "Al", "Al", "Al", "Al", "Al", "As", "As", "As", "As", "As", "As", "As", "Al", "Al", "Al", "Al", "Al", "Al", "Al", "As", "As", "As", "As", "As", "As", "As", "Al", "Al", "Al", "Al", "Al", "Al", "Al", "As", "As", "As", "As", "As", "As", "As", "Al", "Al", "Al", "Al", "Al", "Al", "Al", "As", "As", "As", "As", "As", "As", "As", "Al", "Al", "Al", "Al", "Al", "Al", "Y", "Y", "Al", "Y", "As", "As", "As", "As", "As", "In", "Y", "Y", "Y", "Y", "As", "As", "Y", "Y", "Y", "In", "Y", "Y", "In", "In", "Y", "In", "In", "In", "Y", "Y", "Y", "Y", "Y", "Y", "Y", "Y", "Y", "Y", "Y", "Y", "In", "In", "In"], "cartesian_positions_angstrom": [[-5.219, 7.422, -15.341], [0.8, 8.427, -15.27], [-10.298, 6.194, -14.756], [0.853, 5.334, -14.665], [-4.662, 10.259, -14.328], [-2.759, 6.402, -13.768], [-1.256, 9.828, -13.62], [3.906, 7.671, -13.751], [-7.941, 8.32, -13.707], [-1.653, 2.739, -13.532], [-6.544, 5.173, -13.544], [-0.875, 5.076, -12.225], [-6.343, 9.944, -12.11], [2.275, 6.043, -12.213], [-7.131, 2.952, -11.93], [-4.512, 5.861, -11.629], [-0.087, 1.285, -11.514], [-8.031, 6.645, -11.519], [-3.587, 2.217, -11.345], [-9.44, 4.336, -11.113], [1.336, 3.615, -11.268], [-4.156, 8.532, -10.898], [0.128, 7.419, -10.983], [-2.734, 4.532, -10.757], [-5.67, 2.338, -10.027], [-6.28, 6.033, -9.96], [-1.683, 1.824, -9.781], [2.751, 5.898, -9.662], [-6.816, 10.026, -9.59], [-1.976, 8.1, -8.887], [-1.947, 3.95, -8.526], [-5.934, 7.996, -8.519], [-10.062, 4.047, -8.451], [-10.04, 7.847, -8.546], [-6.039, 4.124, -8.454], [1.908, 7.888, -8.462], [-3.891, 8.042, -7.161], [-0.13, 8.063, -7.125], [-8.053, 7.987, -7.119], [4.007, 8.024, -7.052], [0.074, 4.088, -7.1], [-3.979, 4.029, -7.104], [-8.074, 3.958, -7.055], [-0.02, 2.044, -5.694], [-0.029, 6.071, -5.692], [-8.02, 5.994, -5.681], [-8.031, 10.004, -5.691], [-4.033, 2.023, -5.703], [-3.973, 6.043, -5.723], [-3.991, 9.987, -5.682], [-6.021, 10.034, -4.257], [-10.034, 6.021, -4.257], [-6.021, 2.007, -4.257], [-6.021, 6.021, -4.257], [2.007, 6.021, -4.257], [-2.007, 2.007, -4.257], [-2.007, 6.021, -4.257], [-10.034, 4.014, -2.838], [2.007, 4.014, -2.838], [-6.021, 4.014, -2.838], [-6.021, 8.028, -2.838], [2.007, 8.028, -2.838], [-2.007, 4.014, -2.838], [-2.007, 8.028, -2.838], [-4.014, 8.028, -1.419], [-8.028, 4.014, -1.419], [0.0, 8.028, -1.419], [-4.014, 4.014, -1.419], [-8.028, 8.028, -1.419], [0.0, 0.0, -1.419], [0.0, 4.014, -1.419], [-4.014, 10.034, 0.0], [-8.028, 6.021, 0.0], [-4.014, 2.007, 0.0], [-4.014, 6.021, 0.0], [-8.028, 10.034, 0.0], [0.0, 2.007, 0.0], [0.0, 6.021, 0.0], [-2.007, 6.021, 1.419], [-6.021, 2.007, 1.419], [2.007, 6.021, 1.419], [-2.007, 2.007, 1.419], [-6.021, 6.021, 1.419], [-6.021, 10.034, 1.419], [-10.034, 6.021, 1.419], [-2.007, 8.028, 2.838], [-6.021, 4.014, 2.838], [2.007, 8.028, 2.838], [-2.007, 4.014, 2.838], [-6.021, 8.028, 2.838], [-10.034, 4.014, 2.838], [2.007, 4.014, 2.838], [0.0, 4.014, 4.257], [0.0, 8.028, 4.257], [-8.028, 8.028, 4.257], [0.0, 0.0, 4.257], [-4.014, 4.014, 4.257], [-4.014, 8.028, 4.257], [-8.028, 4.014, 4.257], [0.042, 6.04, 5.758], [-4.047, 1.99, 5.656], [-8.061, 10.029, 5.727], [-0.036, 2.003, 5.682], [-3.96, 6.04, 5.704], [-3.997, 10.016, 5.695], [-8.047, 6.025, 5.642], [-6.02, 10.008, 7.047], [-6.03, 5.988, 7.002], [-10.05, 6.082, 7.04], [-1.989, 9.997, 7.107], [-2.077, 2.038, 7.073], [-1.961, 6.037, 7.189], [2.032, 6.024, 7.251], [-6.026, 7.967, 8.534], [-9.982, 4.048, 8.472], [-1.92, 3.998, 8.522], [-6.069, 4.01, 8.428], [-9.935, 7.945, 8.603], [2.056, 8.124, 8.638], [-1.949, 8.086, 8.723], [-4.04, 4.738, 9.562], [-4.019, 7.284, 9.915], [-7.945, 4.673, 9.849], [-8.029, 7.258, 10.02], [0.15, 0.517, 10.008], [0.093, 7.759, 10.207], [-5.839, 9.994, 10.483], [-2.144, 2.451, 10.842], [0.956, 3.213, 10.69], [-2.159, 9.57, 11.547], [-0.214, 5.275, 11.478], [-4.44, 3.845, 11.843], [-8.139, 10.762, 11.733], [-8.249, 3.574, 12.053], [-4.69, 7.972, 12.363], [-9.076, 7.545, 12.656], [-6.504, 5.609, 12.884], [-2.638, 5.986, 12.701], [1.38, 7.295, 12.95], [-10.751, 4.807, 13.251], [-1.447, 1.84, 13.512], [-1.149, 8.196, 13.863], [-6.749, 9.391, 13.916], [0.101, 4.077, 14.23], [-4.052, 2.728, 14.338], [-8.185, 3.707, 15.375], [-3.49, 8.546, 15.333], [-8.594, 6.888, 15.623], [2.606, 6.049, 15.581], [-2.831, 5.24, 15.758], [-1.697, 1.052, 16.191], [0.774, 2.58, 17.046], [-6.068, 8.047, 17.066], [-4.891, 1.693, 17.158], [-0.294, 6.757, 16.574], [-10.785, 3.191, 17.059], [-5.686, 4.814, 16.901], [-1.83, -0.068, 19.483], [-8.466, 5.506, 19.017], [-3.212, 6.882, 18.617], [-2.348, 3.683, 18.436], [-9.458, 8.839, 18.49], [-7.719, 2.27, 18.751], [0.332, 2.384, 20.019], [-6.218, 8.092, 20.096], [-4.654, 1.465, 20.086], [-0.318, 5.893, 20.002], [-10.569, 3.287, 20.247], [-5.514, 4.651, 20.108]]}, "structure_relaxed_in_r2scan": {"lattice_angstrom": [[4.014, 8.028, 0.0], [-12.041, 4.014, 0.0], [-4.005, -0.115, 36.568]], "species": ["In", "In", "In", "Y", "Y", "Y", "Y", "Y", "Y", "Y", "Y", "As", "As", "As", "As", "As", "As", "As", "As", "Y", "Y", "Y", "Y", "Al", "Al", "Al", "Al", "Al", "Al", "As", "As", "As", "As", "As", "As", "As", "Al", "Al", "Al", "Al", "Al", "Al", "Al", "As", "As", "As", "As", "As", "As", "As", "Al", "Al", "Al", "Al", "Al", "Al", "Al", "As", "As", "As", "As", "As", "As", "As", "Al", "Al", "Al", "Al", "Al", "Al", "Al", "As", "As", "As", "As", "As", "As", "As", "Al", "Al", "Al", "Al", "Al", "Al", "Al", "As", "As", "As", "As", "As", "As", "As", "Al", "Al", "Al", "Al", "Al", "Al", "Al", "As", "As", "As", "As", "As", "As", "As", "Al", "Al", "Al", "Al", "Al", "Al", "Al", "As", "As", "As", "As", "As", "As", "As", "Al", "Al", "Al", "Al", "Al", "Al", "Y", "Y", "Al", "Y", "As", "As", "As", "As", "As", "In", "Y", "Y", "Y", "Y", "As", "As", "Y", "Y", "Y", "In", "Y", "Y", "In", "In", "Y", "In", "In", "In", "Y", "Y", "Y", "Y", "Y", "Y", "Y", "Y", "Y", "Y", "Y", "Y", "In", "In", "In"], "cartesian_positions_angstrom": [[-5.218, 7.496, -15.286], [0.785, 8.478, -15.24], [-10.185, 6.082, -14.617], [0.871, 5.332, -14.653], [-4.738, 10.38, -14.324], [-2.744, 6.422, -13.761], [-1.328, 9.82, -13.539], [3.849, 7.688, -13.718], [-7.947, 8.339, -13.687], [-1.675, 2.766, -13.474], [-6.589, 5.214, -13.533], [-0.864, 5.089, -12.207], [-6.38, 9.983, -12.076], [2.223, 6.072, -12.148], [-7.182, 3.022, -11.933], [-4.496, 5.827, -11.62], [-0.124, 1.31, -11.469], [-8.022, 6.69, -11.453], [-3.589, 2.25, -11.306], [-9.467, 4.385, -11.088], [1.324, 3.626, -11.216], [-4.112, 8.536, -11.074], [-0.019, 7.464, -10.982], [-2.709, 4.535, -10.75], [-5.713, 2.254, -10.082], [-6.253, 6.031, -9.952], [-1.728, 1.814, -9.744], [2.745, 5.952, -9.642], [-6.796, 10.004, -9.576], [-2.003, 8.065, -8.817], [-1.958, 3.944, -8.5], [-5.908, 7.985, -8.504], [-10.06, 4.045, -8.42], [-10.032, 7.872, -8.512], [-6.036, 4.074, -8.49], [1.894, 7.894, -8.402], [-3.876, 8.041, -7.14], [-0.167, 8.065, -7.104], [-8.027, 7.988, -7.13], [4.002, 8.023, -7.046], [0.064, 4.085, -7.098], [-3.999, 4.021, -7.106], [-8.051, 3.957, -7.068], [-0.014, 2.045, -5.677], [-0.028, 6.065, -5.671], [-8.018, 5.997, -5.675], [-8.027, 9.998, -5.678], [-4.032, 2.026, -5.68], [-3.983, 6.036, -5.703], [-3.993, 9.996, -5.663], [-6.021, 10.034, -4.257], [-10.034, 6.021, -4.257], [-6.021, 2.007, -4.257], [-6.021, 6.021, -4.257], [2.007, 6.021, -4.257], [-2.007, 2.007, -4.257], [-2.007, 6.021, -4.257], [-10.034, 4.014, -2.838], [2.007, 4.014, -2.838], [-6.021, 4.014, -2.838], [-6.021, 8.028, -2.838], [2.007, 8.028, -2.838], [-2.007, 4.014, -2.838], [-2.007, 8.028, -2.838], [-4.014, 8.028, -1.419], [-8.028, 4.014, -1.419], [0.0, 8.028, -1.419], [-4.014, 4.014, -1.419], [-8.028, 8.028, -1.419], [0.0, 0.0, -1.419], [0.0, 4.014, -1.419], [-4.014, 10.034, 0.0], [-8.028, 6.021, 0.0], [-4.014, 2.007, 0.0], [-4.014, 6.021, 0.0], [-8.028, 10.034, 0.0], [0.0, 2.007, 0.0], [0.0, 6.021, 0.0], [-2.007, 6.021, 1.419], [-6.021, 2.007, 1.419], [2.007, 6.021, 1.419], [-2.007, 2.007, 1.419], [-6.021, 6.021, 1.419], [-6.021, 10.034, 1.419], [-10.034, 6.021, 1.419], [-2.007, 8.028, 2.838], [-6.021, 4.014, 2.838], [2.007, 8.028, 2.838], [-2.007, 4.014, 2.838], [-6.021, 8.028, 2.838], [-10.034, 4.014, 2.838], [2.007, 4.014, 2.838], [0.0, 4.014, 4.257], [0.0, 8.028, 4.257], [-8.028, 8.028, 4.257], [0.0, 0.0, 4.257], [-4.014, 4.014, 4.257], [-4.014, 8.028, 4.257], [-8.028, 4.014, 4.257], [0.025, 6.042, 5.734], [-4.059, 1.992, 5.646], [-8.063, 10.03, 5.702], [-0.045, 2.006, 5.67], [-3.968, 6.04, 5.69], [-4.0, 10.018, 5.686], [-8.05, 6.028, 5.631], [-6.026, 10.014, 7.042], [-6.037, 5.992, 7.004], [-10.054, 6.104, 7.035], [-1.995, 10.0, 7.12], [-2.089, 2.046, 7.069], [-1.974, 6.033, 7.185], [2.019, 6.043, 7.221], [-6.043, 7.97, 8.517], [-9.986, 4.059, 8.426], [-1.952, 3.998, 8.508], [-6.081, 4.017, 8.418], [-9.964, 7.986, 8.555], [2.034, 8.126, 8.606], [-1.938, 8.072, 8.709], [-4.063, 4.729, 9.579], [-4.042, 7.306, 9.896], [-7.968, 4.742, 9.815], [-8.065, 7.328, 10.006], [0.156, 0.512, 9.958], [0.082, 7.685, 10.19], [-5.796, 10.025, 10.454], [-2.145, 2.414, 10.845], [0.96, 3.214, 10.649], [-2.171, 9.602, 11.543], [-0.235, 5.275, 11.394], [-4.404, 3.836, 11.843], [-8.138, 10.749, 11.631], [-8.224, 3.627, 11.997], [-4.707, 7.964, 12.355], [-9.097, 7.471, 12.625], [-6.442, 5.549, 13.045], [-2.637, 5.999, 12.68], [1.412, 7.247, 12.916], [-10.735, 4.748, 13.255], [-1.444, 1.794, 13.499], [-1.144, 8.173, 13.821], [-6.814, 9.358, 13.851], [0.102, 4.038, 14.158], [-4.027, 2.689, 14.342], [-8.164, 3.669, 15.35], [-3.547, 8.505, 15.241], [-8.626, 6.828, 15.583], [2.588, 5.968, 15.53], [-2.871, 5.23, 15.709], [-1.642, 0.992, 16.181], [0.758, 2.649, 17.0], [-6.1, 8.013, 17.0], [-4.906, 1.585, 17.143], [-0.3, 6.668, 16.552], [-10.768, 3.189, 17.029], [-5.693, 4.749, 16.929], [-1.915, -0.107, 19.336], [-8.52, 5.494, 19.019], [-3.153, 6.867, 18.576], [-2.377, 3.635, 18.384], [-9.413, 8.844, 18.45], [-7.732, 2.212, 18.66], [0.268, 2.262, 19.942], [-6.246, 8.059, 20.019], [-4.674, 1.47, 20.093], [-0.345, 5.829, 19.943], [-10.611, 3.21, 20.191], [-5.596, 4.608, 20.091]]}}, {"contact_face": "(0001)", "contact_strains_percent": [5.3, 1.3], "area_angstrom2": 80.6, "formula": "Al40As45In12Y30", "electron_barrier_eV": 0.44, "hole_barrier_eV": 1.55, "interface_energy_J_per_m2": -0.79, "rough_electron_barriers_at_the_semiconductors_upper_and_lower_faces_from_the_field_in_its_middle_eV": [0.35, 0.54], "k_mesh": [6, 2, 1], "largest_force_eV_per_angstrom": 0.052, "relaxation_settled": true, "thickest_mixed_layer_angstrom": 5.7, "contact_atoms": 42, "contact_atoms_over_3.6_angstrom_from_the_semiconductors": 17, "structure_from_the_learned_potential": {"lattice_angstrom": [[4.014, 4.014, 0.0], [-12.041, 8.028, 0.0], [-1.397, -2.32, 38.555]], "species": ["As", "In", "Y", "In", "In", "Y", "As", "Y", "Y", "As", "Y", "Y", "As", "As", "As", "Al", "Al", "Al", "Al", "Al", "Y", "As", "As", "As", "As", "As", "Al", "Al", "Al", "Al", "Al", "As", "As", "As", "As", "As", "Al", "Al", "Al", "Al", "Al", "As", "As", "As", "As", "As", "Al", "Al", "Al", "Al", "Al", "As", "As", "As", "As", "As", "Al", "Al", "Al", "Al", "Al", "As", "As", "As", "As", "As", "Al", "Al", "Al", "Al", "Al", "As", "As", "As", "As", "As", "Al", "Al", "Al", "Al", "Al", "As", "As", "As", "As", "As", "Y", "Al", "Al", "Al", "Al", "Y", "As", "As", "Y", "Y", "As", "As", "Y", "Al", "Y", "Y", "Y", "In", "In", "In", "Y", "Y", "Y", "In", "In", "In", "Y", "Y", "Y", "Y", "Y", "Y", "In", "In", "In", "Y", "Y", "Y", "Y", "Y", "Y"], "cartesian_positions_angstrom": [[-1.508, 5.716, -15.656], [-7.122, 7.432, -14.93], [-8.29, 10.534, -14.656], [-5.192, 9.515, -14.689], [0.434, 1.996, -14.564], [-5.676, 4.341, -13.689], [-3.496, 2.43, -13.51], [-1.576, 4.4, -13.062], [-9.937, 8.05, -12.544], [-3.592, 6.402, -12.608], [2.014, 4.411, -12.198], [-6.043, 7.78, -11.964], [-8.058, 10.136, -11.571], [-8.256, 6.003, -11.504], [0.058, 2.276, -11.457], [-0.231, 6.645, -11.182], [-6.546, 4.236, -10.908], [2.024, 2.111, -9.913], [-2.023, 2.298, -9.834], [-6.045, 10.078, -9.826], [-3.904, 5.565, -9.815], [-5.954, 7.868, -8.76], [2.041, 4.131, -8.545], [-2.062, 7.846, -8.556], [-10.016, 8.11, -8.524], [-1.964, 4.162, -8.371], [-7.914, 7.996, -7.193], [-4.047, 8.097, -7.149], [0.013, 0.016, -7.084], [0.047, 4.027, -7.064], [-4.008, 3.922, -7.023], [0.01, 2.01, -5.68], [-8.033, 6.048, -5.701], [-8.007, 10.006, -5.734], [0.003, 5.98, -5.626], [-4.044, 6.035, -5.729], [-6.021, 10.034, -4.257], [-2.007, 6.021, -4.257], [-6.021, 6.021, -4.257], [-10.034, 10.034, -4.257], [-2.007, 2.007, -4.257], [-10.034, 8.028, -2.838], [-2.007, 8.028, -2.838], [-6.021, 8.028, -2.838], [2.007, 4.014, -2.838], [-2.007, 4.014, -2.838], [-4.014, 8.028, -1.419], [0.0, 4.014, -1.419], [-4.014, 4.014, -1.419], [-8.028, 8.028, -1.419], [4.014, 4.014, -1.419], [-8.028, 6.021, 0.0], [0.0, 6.021, 0.0], [-4.014, 6.021, 0.0], [-8.028, 10.034, 0.0], [0.0, 2.007, 0.0], [-2.007, 6.021, 1.419], [2.007, 2.007, 1.419], [-2.007, 2.007, 1.419], [-6.021, 6.021, 1.419], [-6.021, 10.034, 1.419], [-2.007, 8.028, 2.838], [2.007, 4.014, 2.838], [-2.007, 4.014, 2.838], [-6.021, 8.028, 2.838], [-10.034, 8.028, 2.838], [0.0, 4.014, 4.257], [-8.028, 8.028, 4.257], [4.014, 4.014, 4.257], [-4.014, 4.014, 4.257], [-4.014, 8.028, 4.257], [-0.034, 6.011, 5.643], [-8.0, 10.053, 5.731], [-0.003, 1.979, 5.717], [-4.017, 6.028, 5.695], [-8.048, 6.033, 5.701], [-2.092, 1.978, 7.049], [-6.036, 6.056, 7.087], [-1.997, 5.959, 7.073], [2.033, 2.066, 7.138], [-5.994, 10.123, 7.181], [-5.788, 4.0, 8.412], [-1.852, 3.953, 8.524], [-6.001, 8.052, 8.604], [-10.047, 8.127, 8.653], [1.658, 4.022, 8.659], [-0.275, 1.783, 9.693], [-3.779, 7.931, 9.677], [-8.002, 8.838, 9.933], [-3.767, 3.72, 9.963], [2.855, 3.031, 10.658], [-0.496, 4.836, 11.188], [-3.564, 5.889, 11.245], [-7.9, 5.793, 11.351], [-10.339, 7.388, 11.459], [-5.794, 7.696, 11.815], [0.886, 2.364, 12.27], [-2.37, 2.712, 12.074], [-5.766, 4.042, 12.214], [-8.152, 9.341, 12.616], [2.786, 4.309, 13.427], [-2.91, 5.128, 14.077], [-8.032, 6.326, 14.219], [0.005, 6.118, 14.259], [-10.14, 8.664, 14.456], [-4.986, 7.328, 14.742], [-5.893, 4.257, 15.864], [-0.16, 3.064, 15.337], [-7.207, 9.741, 15.438], [-2.526, 5.24, 17.45], [2.754, 3.844, 17.181], [-7.996, 6.488, 17.526], [-4.904, 7.389, 17.795], [0.642, 6.172, 17.322], [-10.242, 8.777, 17.47], [-5.738, 4.163, 19.225], [-0.34, 3.084, 18.989], [-7.153, 9.709, 18.933], [-4.831, 7.457, 21.015], [0.381, 5.979, 20.564], [-10.223, 8.843, 20.689], [-2.647, 5.116, 20.734], [2.745, 3.923, 20.485], [-7.984, 6.574, 20.728], [-5.526, 4.31, 22.881], [-0.132, 2.759, 22.72], [-7.254, 9.822, 22.234]]}, "structure_relaxed_in_r2scan": {"lattice_angstrom": [[4.014, 4.014, 0.0], [-12.041, 8.028, 0.0], [-1.554, -1.999, 38.677]], "species": ["As", "In", "Y", "In", "In", "Y", "As", "Y", "Y", "As", "Y", "Y", "As", "As", "As", "Al", "Al", "Al", "Al", "Al", "Y", "As", "As", "As", "As", "As", "Al", "Al", "Al", "Al", "Al", "As", "As", "As", "As", "As", "Al", "Al", "Al", "Al", "Al", "As", "As", "As", "As", "As", "Al", "Al", "Al", "Al", "Al", "As", "As", "As", "As", "As", "Al", "Al", "Al", "Al", "Al", "As", "As", "As", "As", "As", "Al", "Al", "Al", "Al", "Al", "As", "As", "As", "As", "As", "Al", "Al", "Al", "Al", "Al", "As", "As", "As", "As", "As", "Y", "Al", "Al", "Al", "Al", "Y", "As", "As", "Y", "Y", "As", "As", "Y", "Al", "Y", "Y", "Y", "In", "In", "In", "Y", "Y", "Y", "In", "In", "In", "Y", "Y", "Y", "Y", "Y", "Y", "In", "In", "In", "Y", "Y", "Y", "Y", "Y", "Y"], "cartesian_positions_angstrom": [[-1.651, 5.628, -15.711], [-6.734, 6.541, -15.368], [-8.257, 10.247, -14.585], [-5.111, 9.856, -13.948], [0.487, 1.718, -14.739], [-4.975, 4.434, -13.544], [-3.132, 2.328, -13.651], [-1.366, 4.458, -13.036], [-10.247, 8.201, -12.252], [-3.314, 6.761, -12.574], [2.112, 4.334, -12.15], [-6.113, 7.656, -11.969], [-8.138, 10.061, -11.462], [-8.435, 6.107, -11.315], [0.026, 2.332, -11.267], [-0.012, 6.676, -11.292], [-6.479, 4.584, -10.998], [1.961, 2.117, -9.754], [-1.976, 2.274, -9.761], [-6.242, 10.032, -9.745], [-3.739, 5.598, -9.974], [-5.993, 7.828, -8.735], [2.045, 4.14, -8.455], [-2.05, 7.858, -8.662], [-10.071, 8.075, -8.453], [-1.984, 4.168, -8.339], [-7.935, 7.956, -7.182], [-4.027, 8.092, -7.21], [-0.002, 0.017, -7.008], [0.018, 4.053, -7.039], [-4.061, 3.97, -7.073], [0.007, 2.035, -5.642], [-8.032, 6.014, -5.687], [-8.013, 9.978, -5.705], [-0.004, 6.031, -5.625], [-4.044, 6.056, -5.723], [-6.021, 10.034, -4.257], [-2.007, 6.021, -4.257], [-6.021, 6.021, -4.257], [-10.034, 10.034, -4.257], [-2.007, 2.007, -4.257], [-10.034, 8.028, -2.838], [-2.007, 8.028, -2.838], [-6.021, 8.028, -2.838], [2.007, 4.014, -2.838], [-2.007, 4.014, -2.838], [-4.014, 8.028, -1.419], [0.0, 4.014, -1.419], [-4.014, 4.014, -1.419], [-8.028, 8.028, -1.419], [4.014, 4.014, -1.419], [-8.028, 6.021, 0.0], [0.0, 6.021, 0.0], [-4.014, 6.021, 0.0], [-8.028, 10.034, 0.0], [0.0, 2.007, 0.0], [-2.007, 6.021, 1.419], [2.007, 2.007, 1.419], [-2.007, 2.007, 1.419], [-6.021, 6.021, 1.419], [-6.021, 10.034, 1.419], [-2.007, 8.028, 2.838], [2.007, 4.014, 2.838], [-2.007, 4.014, 2.838], [-6.021, 8.028, 2.838], [-10.034, 8.028, 2.838], [0.0, 4.014, 4.257], [-8.028, 8.028, 4.257], [4.014, 4.014, 4.257], [-4.014, 4.014, 4.257], [-4.014, 8.028, 4.257], [-0.034, 6.013, 5.636], [-7.994, 10.055, 5.709], [0.007, 1.992, 5.7], [-4.007, 6.021, 5.678], [-8.064, 6.033, 5.675], [-2.08, 2.026, 7.038], [-6.049, 6.033, 7.047], [-1.998, 5.945, 7.1], [2.053, 2.096, 7.128], [-6.0, 10.112, 7.182], [-5.84, 4.009, 8.383], [-1.874, 3.965, 8.559], [-6.02, 8.017, 8.537], [-10.054, 8.147, 8.596], [1.662, 4.073, 8.61], [-0.25, 1.831, 9.651], [-3.82, 7.8, 9.638], [-8.016, 8.887, 9.831], [-3.858, 3.589, 9.89], [2.982, 3.112, 10.52], [-0.175, 4.83, 11.314], [-3.639, 5.768, 11.158], [-7.981, 5.648, 11.321], [-10.285, 7.319, 11.383], [-5.928, 7.577, 11.684], [1.185, 2.197, 12.085], [-1.882, 2.6, 12.448], [-5.851, 3.945, 12.144], [-8.197, 9.281, 12.551], [2.85, 4.051, 13.513], [-2.925, 5.066, 13.942], [-8.081, 6.234, 14.165], [0.027, 6.052, 14.273], [-10.141, 8.557, 14.484], [-5.021, 7.226, 14.599], [-5.858, 4.194, 15.826], [-0.322, 2.985, 15.188], [-7.224, 9.606, 15.427], [-2.428, 5.095, 17.287], [2.764, 3.807, 17.212], [-7.955, 6.364, 17.463], [-4.78, 7.224, 17.613], [0.586, 6.121, 17.441], [-10.193, 8.718, 17.495], [-5.93, 4.3, 19.447], [-0.334, 2.95, 18.994], [-7.081, 9.494, 18.902], [-5.134, 7.343, 20.689], [0.444, 5.911, 20.623], [-10.264, 8.857, 20.824], [-2.704, 5.024, 20.575], [2.793, 3.826, 20.498], [-8.22, 6.535, 20.658], [-5.388, 5.385, 23.286], [-0.434, 2.75, 22.71], [-7.197, 9.682, 22.338]]}}], "notes_on_the_results": {"notes": ["in cells 1, 2 and 3 the two interfaces together are rich in the semiconductor's anions, as the search could choose among a face's endings and add atoms; a real contact with fewer to draw on could have another barrier", "at electron barriers under 0.04 eV the Fermi level is inside r²SCAN's own conduction band, whose electrons may hold the barrier up", "in all of its cells the two crystals have mixed, so the interface isn't abrupt: the barrier there is that of the mixed layer found, and not of the contact's own crystal and face, and the interface energy includes the heat of that reaction, as far as this thin cell and short search let it go", "the search could add or remove atoms at the chemical potentials given, as if from a reservoir, and the interface energy includes what that gained; had the two crystals been their only source, with pure elements left over, the same cells would give −0.25 J/m², or less if those elements reacted in turn"]}, "run_times": ["structure search with the learned potential PET-MAD, 3 runs (73 to 169 atoms): 370 to 816 s each on 16 vCPUs (AMD EPYC).", "r²SCAN relaxation in our DFT code, 3 runs (73 to 169 atoms): 114 to 499 s each on 16 vCPUs (AMD EPYC).", "r²SCAN single point in our DFT code (73 atoms): 277 s on 16 vCPUs (AMD EPYC).", "r²SCAN single point in our DFT code (169 atoms): 104 s on 60 vCPUs (AMD EPYC).", "r²SCAN single point in our DFT code (127 atoms): 225 s on 16 vCPUs (Intel Xeon)."]}